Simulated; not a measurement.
{"formula": "SrLu2O4", "space_group": "Cmcm", "property": "electronic permittivity and Born charges", "method": {"name": "HSE06 perturbation theory, with the ions held, on the structure from r²SCAN", "program": "dft", "known_error": "In our tests of HSE06 on 19 crystals without moments, the electronic permittivity was typically 2% from the measured one, and at worst 35% too low."}, "notes": ["Those differ slightly, which adds to the error of any difference between the runs, and can by itself fail a check.", "The indices and the reflectance, at normal incidence, hold well below the gap and above the vibrations, and the polarisability is by Clausius and Mossotti's relation. A single permittivity is a mean over directions, and the single index and the reflectance follow from the mean electronic permittivity. The principal indices are listed lowest first, and the birefringence is their spread.", "Tensors have x along a and y in the plane of a and b, and a Born tensor is that of the atom at its site's listed position, with a row for each direction of the field. An element's sites are numbered in the structure's order.", "The structure's stability wasn't tested in HSE06.", "The remaining notes are on the crystal's structure and ground state.", "The gap in r²SCAN is typically 20 to 30% too narrow, by our tests."], "caution": "Some of these results are doubtful; see the notes after them.", "values": {"electronic_permittivity": 3.71, "refractive_index": 1.93, "principal_refractive_indices": [1.886, 1.933, 1.956], "birefringence": 0.071, "reflectance_below_the_gap": 0.1, "electronic_polarisability_Å3_per_formula_unit": 11.2, "electronic_permittivity_tensor": [[3.83, 0, 0], [0, 3.74, 0], [0, 0, 3.56]], "born_charges_e": [{"site": "Sr", "mean": 2.51, "tensor": [[2.49, 0, 0], [0, 2.66, 0], [0, 0, 2.38]]}, {"site": "Lu", "mean": 3.65, "tensor": [[3.87, 0, 0], [0, 3.6, 0.33], [0, 0.38, 3.47]]}, {"site": "O1", "mean": -2.48, "tensor": [[-2.96, 0, 0], [0, -2.62, 0.53], [0, 0.45, -1.86]]}, {"site": "O2", "mean": -2.47, "tensor": [[-1.87, 0, 0], [0, -2.34, 0], [0, 0, -3.19]]}, {"site": "O3", "mean": -2.43, "tensor": [[-2.7, 0, 0], [0, -2.45, 0], [0, 0.01, -2.13]]}]}, "structure": {"cell": {"a": 3.295, "b": 10.907, "c": 10.968}, "sites": [["Sr", "4c", 0, 0.113, 0.25], ["Lu", "8f", 0, 0.3667, 0.0721], ["O", "4a", 0, 0, 0], ["O", "4c", 0, 0.4487, 0.25], ["O", "8f", 0, 0.2639, 0.6077]], "relaxed_in": "r²SCAN", "starting_structure": "a calculated one from the Materials Project"}, "ground_state": {"method": "r²SCAN", "program": "dft", "energy_above_hull_meV_per_atom": 33, "magnetic_order": "none"}, "notes_on_the_results": {"notes": ["The field's k-mesh was a little too coarse. So HSE06's response is corrected by two thirds of the change that r²SCAN shows from that mesh to a converged one, since HSE06's electronic permittivity changed by about that share in our tests. Uncorrected, the mean electronic permittivity is 3.66.", "The remaining notes are on the crystal's structure and ground state.", "The crystal lies 33 meV per atom above another structure of this formula, one from the Materials Project in space group Pnma."]}, "run_times": {"this_property": ["HSE06 single point (14 atoms, 12 k-points): 17 s on 16 vCPUs (AMD EPYC).", "HSE06 DFPT permittivity and Born charges with their ground state (14 atoms, 12 k-points): 6.1 min on 16 vCPUs (AMD EPYC).", "r²SCAN DFPT permittivity and Born charges with their ground state (14 atoms, 12 k-points): 1.9 min on 4 vCPUs (AMD EPYC).", "r²SCAN DFPT permittivity and Born charges with their ground state (14 atoms, 81 k-points, further k-points of its own for the field's response): 20 s on 16 vCPUs (AMD EPYC).", "Together these used 1.9 vCPU-hours."]}}